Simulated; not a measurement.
{"step": "SiH3CH3* → CH3* + SiH3*", "covered_by": "CH2CHCH2*, 4 in the cell, or 2.5 a nm²", "face": "IrSi(011)", "about": "Part of a network of reactions for the thermal atomic layer deposition of IrSi on itself. The slab was cut from the crystal at rev-vdW-DF2's lattice (a = 5.556, b = 3.295, c = 6.265 Å), and is 7.4 Å thick, with its lowest 50% of atoms held and Si outermost. In rev-vdW-DF2 it had the lowest surface energy, by only 1 to 3%, of 38 endings of 9 low-index faces that aren't polar, each in its smallest cell, at chemical potentials midway between those of the film's equilibria with its two neighbouring solids. In rev-vdW-DF2's tests of this slab with Cl, CO and an adatom, a finer k-mesh than the energies' moved an energy of adsorption by up to 0.03 eV (1.6%), and more held layers by 0.07 eV (4.1%), where the percentages are of those energies' mean size.", "method": "Plane-wave PAW DFT in our DFT code. rev-vdW-DF2 made the structures and vibrations, from starts that learned potentials proposed, and r²SCAN+rVV10, optB88-vdW and RPBE are single points on those structures. optB88-vdW is close kin to rev-vdW-DF2, so their agreement shows little. RPBE has no dispersion, so it binds large fragments too weakly, to the slab and to each other. A star marks what is adsorbed. Energies are electronic, with no zero-point energy unless they say so. PET-MAD ran with D3 dispersion. The slab is Ir48Si48, with its lowest 48 atoms held, in a cell of 1.57 nm² by 27.5 Å, with a dipole correction. Its k-mesh is 2×2 shifted for structures and 2×2 shifted for energies, which are extrapolated from a Gaussian smearing of 0.2 eV. Each energy had a search for lower electronic states. rev-vdW-DF2's also tested for a magnet, and the other methods have spin only where it found one. In a bond or a structure the slab's atoms are marked (s) and the layer's (l), and z is from the slab's highest atom under the layer alone. Atoms count as bonded within 1.22 times the sum of their covalent radii plus 0.1 Å, and hollows of different stacking aren't told apart. Wavenumbers are with the slab held still, so by the reduced mass the stretch of a bond to one of its atoms is too low, by up to about half where that atom is much the lighter. The layer is held still too, so the stretch of a heavy atom's bond to one of its light atoms can be several times too low. The layer's copies are spectators, and whatever the equation names is added to them. Every structure has that same count, which stay whole on the slab but are arranged anew, and its energy is taken against the layer alone, as its own search arranged it, which needn't be the lowest way. What is added can squeeze the spectators into the rest of a small cell, which can cost more than on a wide face at this coverage. Only a metal atom that is added, bare or in a complex, may bond to spectators, and not if one of its ligands is their like. Any other bond to one counts as another species, and so as another step. Whether such a layer would form, or last at a process's temperature, isn't tested here. Each reactant and product is at its lowest found, in a cell of its own with the whole layer. But SiH3CH3* was sought by landing the free molecule, so a lower form may lie behind a barrier. A path may pass through such a form, and the values still count from the given one.", "the_layer_alone_in_rev-vdW-DF2": {"copies_by_their_bonds": {"C to 1 Ir; C to 1 Si (×2)": 4}}, "search": "The learned potential PET-MAD began 18 scans and 40 guesses with the bonds half made, tried tops in 112 further arrangements of the spectators, and refined the lowest. DFT tried 2 of its lowest paths, and a lower one may exist. Moves between sites, of the spectators too, are taken to be faster than the step.", "known_errors": ["Against 15 barriers of small molecules on Ru, Rh, Ir and NiAl, derived from measurements (three are those of functionals that match molecular beams, one of them RPBE), the mean absolute error was 0.41 eV (46% of the mean size) in rev-vdW-DF2, 0.50 (55%) in r²SCAN+rVV10, 0.35 (39%) in optB88-vdW and 0.16 (18%) in RPBE. On average rev-vdW-DF2 put the 7 from the gas 0.56 eV (77%) too low, the 5 splittings on the surface 0.29 eV (31%) too low and the 3 recombinations 0.28 eV (22%) too high. In rev-vdW-DF2, 29 differences between them of over 0.2 eV (0.87 on average) were 58% off, and 86% had the right sign. So rev-vdW-DF2 missed our pass mark (0.2 eV and 25%, with differences under 50% off and 85% right in sign). RPBE met it. Trends between faces are barely tested. No measured case had a halogen, a precursor or a large ligand, or was on Mo or a silicide.", "That check is of clean faces. Among spectators only two values were checked, water's binding among O on Ru and CO's barrier to burning among O on Rh (with 0.44 of a layer, against the measured 0.5), and the mean absolute error was 0.18 eV (20% of the mean size) in rev-vdW-DF2, 0.33 (37%) in r²SCAN+rVV10, 0.18 (21%) in optB88-vdW and 0.27 (30%) in RPBE. These are too few for a pass.", "A lower arrangement may exist. A fragment that is no step's reactant has seldom had such a start.", "Of 161 random states and tops on covered faces, a search twice as long from another seed found one lower by over 0.1 eV for 29 (18%), by 1.12 eV at most, and only a higher one for 25. It found one for 1 of the 2 that had none.", "In 14 random cases with no spin in the narrower cells, VASP's r²SCAN+rVV10 gave the saddles' heights over their two ends within 0.008 eV of this program's on average (1.0% of their mean size), and 0.04 eV at worst."], "outcome": "The top is a saddle that was converged on DFT's forces, with a negative curvature along its mode. DFT relaxations from its two sides gave the structures before and after it. Those could stop at 0.05 eV/Å, so either may be a shelf and no true minimum.", "top_above_the_reactants_eV": {"covered": {"rev-vdW-DF2": 1.97, "r²SCAN+rVV10": 2.0, "optB88-vdW": 2.06, "RPBE": 2.72, "range": "0.75 eV, 34% of their mean size (0.09 eV without RPBE)"}, "clean": {"rev-vdW-DF2": 1.51, "r²SCAN+rVV10": 1.5, "optB88-vdW": 1.61, "RPBE": 1.75}}, "top_above_the_free_molecule_eV": {"covered": {"rev-vdW-DF2": 1.67, "r²SCAN+rVV10": 1.69, "optB88-vdW": 1.66, "RPBE": 2.89, "range": "1.23 eV, 62% of their mean size (0.03 eV without RPBE)", "signs": "agree"}, "clean": {"rev-vdW-DF2": 1.12, "r²SCAN+rVV10": 1.01, "optB88-vdW": 1.2, "RPBE": 1.89}}, "top_above_the_products_eV": {"covered": {"rev-vdW-DF2": 3.39, "r²SCAN+rVV10": 3.63, "optB88-vdW": 3.33, "RPBE": 3.32, "range": "0.31 eV, 9% of their mean size (0.30 eV without RPBE)"}}, "reaction_energy_eV": {"covered": {"rev-vdW-DF2": -1.42, "r²SCAN+rVV10": -1.63, "optB88-vdW": -1.28, "signs": "agree"}}, "rise_of_the_top_from_the_clean_face_eV": {"rev-vdW-DF2": 0.54, "r²SCAN+rVV10": 0.68, "optB88-vdW": 0.45, "RPBE": 1.0, "range": "0.55 eV, 82% of their mean size (0.23 eV without RPBE)", "signs": "agree"}, "rates": {"about": "By transition-state theory, at kT/h over the highest in free energy of the top and the two sides, with no tunnelling, diffusion or count of equivalent paths. Where two fragments meet, a constant is per site, and is to be multiplied by both coverages. The adsorbate's atoms vibrate harmonically on a rigid slab, with imaginary modes and those under 50 cm⁻¹ raised to that, which understates the entropy of what is loosely bound. They leave out the layer's own vibrations and the entropy of its arrangements.", "°C": [200, 300, 400], "forward": {"rev-vdW-DF2_zero_point_change_to_the_top_eV": -0.09, "rev-vdW-DF2_prefactor_over_the_top_at_300_°C_per_s": "2.4e+11", "log10_rate_constant_per_s": {"rev-vdW-DF2": [-8.7, -5.1, -2.7], "r²SCAN+rVV10": [-9.0, -5.4, -2.9], "optB88-vdW": [-9.6, -5.9, -3.3], "RPBE": [-16.6, -11.7, -8.3], "range": [7.9, 6.6, 5.6], "range_without_RPBE": [0.9, 0.8, 0.6]}}, "backward": {"rev-vdW-DF2_zero_point_change_to_the_top_eV": -0.07, "rev-vdW-DF2_prefactor_over_the_top_at_300_°C_per_s": "4.3e+13", "log10_rate_constant_per_s": {"rev-vdW-DF2": [-21.7, -15.5, -11.1], "r²SCAN+rVV10": [-24.3, -17.6, -12.9], "optB88-vdW": [-21.2, -15.1, -10.7], "RPBE": [-21.0, -14.9, -10.6], "range": [3.3, 2.7, 2.3], "range_without_RPBE": [3.1, 2.5, 2.2]}}, "from_the_gas": {"about": "Of an ideal gas that is trapped at every collision, and then either leaves or takes this step, on 15 sites a nm². It assumes a free way to where the path begins, which may be a ready hole in the layer, so the real chance may be orders of magnitude lower.", "collisions_per_site_and_s_at_10_Pa": [12000.0, 11000.0, 10000.0], "log10_chance_per_collision_if_the_way_in_is_free": {"rev-vdW-DF2": [-21.1, -18.0, -15.7], "r²SCAN+rVV10": [-21.4, -18.2, -15.9], "optB88-vdW": [-21.0, -17.9, -15.7], "RPBE": [-34.2, -28.8, -24.9], "range": [13.2, 10.9, 9.2], "range_without_RPBE": [0.4, 0.3, 0.2]}}}, "in_rev-vdW-DF2": {"apart": {"SiH3CH3*": "it lies clear of the slab", "CH3*": "C to 1 Si", "SiH3*": "Si to 2 Ir; H to 1 Ir"}, "along_the_path": {"before": {"eV_against_the_top_on_the_structures_mesh": -2.02, "parting_C1–Si5_Å": 1.88, "bonded": "it lies clear of the slab"}, "top": {"eV_against_the_top_on_the_structures_mesh": 0.0, "parting_C1–Si5_Å": 2.5, "bonded": "C to 1 Ir"}, "after": {"eV_against_the_top_on_the_structures_mesh": -3.11, "parting_C1–Si5_Å": 3.88, "bonded": "C to 1 Ir; Si to 2 Ir; H to 1 Ir"}}, "at_the_top": {"bonds_to_the_slab_Å": {"C1–Ir(s)": [2.1]}, "own_bonds_Å": {"C1–H2": 1.19, "C1–H3": 1.1, "C1–H4": 1.1, "H2–Si5": 1.79, "Si5–H6": 1.48, "Si5–H7": 1.49, "Si5–H8": 1.48}, "bader_charge_e": 0.18, "bader_charges_e": {"C1": -0.19, "H2": -0.21, "H3": 0.04, "H4": 0.03, "Si5": 2.42, "H6": -0.64, "H7": -0.64, "H8": -0.63}, "work_function_eV": {"the_layer_alone": 4.29, "with_it": 3.92}, "wavenumbers_cm-1": "287i 64 111 139 193 201 293 321 464 541 741 830 894 909 942 1073 1236 1354 2091 2174 2216 2236 2936 3016", "to_the_nearest_spectators_Å": ["H6–H(l) 2.12", "Si5–H(l) 2.80", "H8–H(l) 3.14"], "structure_Å": "C1 0.00 0.00 1.32; H2 1.00 0.62 1.19; H3 0.27 -1.01 1.66; H4 -0.66 0.51 2.04; Si5 1.77 1.05 2.75; H6 0.98 2.24 3.15; H7 1.62 -0.07 3.71; H8 3.18 1.36 2.42; Ir(s) -0.53 0.21 -0.71; H(l) -0.92 2.94 2.55; H(l) 3.34 -1.26 2.57; H(l) 6.04 2.67 2.46"}}, "notes": ["In RPBE the reactant lies above the free molecule at this structure, so barriers and rates from that state mean little there."], "doubts": ["Some of these results are doubtful; see the notes after them."], "notes_on_the_results": {"doubts": ["On PET-MAD 8 of 40 starts of SiH3CH3* on the clean face broke up, so it may split as it lands. Its state is only the lowest that stayed whole."]}, "run_times": ["a search for a fragment's layers with the learned potential PET-MAD (208 atoms): 10,047 s on 16 vCPUs (AMD EPYC).", "anneals by molecular dynamics, and relaxations with a learned potential, and not DFT (128 atoms): 137 s on one shared H100.", "relaxations with a learned potential, and not DFT (128 atoms): 2 s on one shared H100.", "rev-vdW-DF2 relaxation of a slab in our DFT code, 5 runs (128 atoms): 119 to 250 s each on 16 vCPUs (AMD EPYC, Intel Xeon).", "rev-vdW-DF2 single point on a slab in our DFT code, with a search for lower electronic states, 4 runs (128 to 136 atoms): 56 to 772 s each on 16 vCPUs (AMD EPYC, Intel Xeon).", "a search for a fragment's poses with the learned potential PET-MAD (104 atoms): 305 s on 16 vCPUs (AMD EPYC).", "a search for a step's saddles with the learned potential PET-MAD, 2 runs (104 to 136 atoms): 2,956 to 5,036 s each on 16 vCPUs (AMD EPYC).", "a search for a fragment's poses among spectators with the learned potential PET-MAD (136 atoms): 510 s on 16 vCPUs (AMD EPYC).", "rev-vdW-DF2 search for a saddle and its ends in our DFT code, with the learned potential PET-MAD choosing the steps (136 atoms): 2,252 s on 16 vCPUs (Intel Xeon).", "r²SCAN+rVV10 single point on a slab in our DFT code, with a search for lower electronic states, 2 runs (128 to 136 atoms): 270 to 280 s each on 16 vCPUs (Intel Xeon).", "optB88-vdW single point on a slab in our DFT code, with a search for lower electronic states, 2 runs (128 to 136 atoms): 45 to 71 s each on 16 vCPUs (AMD EPYC, Intel Xeon).", "RPBE single point on a slab in our DFT code, with a search for lower electronic states, 2 runs (128 to 136 atoms): 37 to 44 s each on 16 vCPUs (AMD EPYC, Intel Xeon).", "rev-vdW-DF2 force constants of an adsorbate by finite differences in our DFT code, 2 runs (136 atoms): 968 to 1,714 s each on 16 vCPUs (Intel Xeon)."]}